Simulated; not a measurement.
{"formula": "Na2LiGaP2", "space_group": "Ibam", "property": "effective masses", "method": {"name": "r²SCAN without spin–orbit coupling or phonons, as the bare bands' conductivity masses, averaged over each edge's carriers at 300 K", "program": "The DFT code and BoltzTraP2 26.3.1", "known_error": "In our tests against HSE06 with spin–orbit coupling, r²SCAN's mean masses were 8% off for the electrons of 12 semiconductors and 13% off for the holes of nine, which were mostly too light."}, "notes": ["A carrier's mass is the harmonic mean over directions.", "The distance to the next band is the least at one k-point, among the states within 0.1 eV of the edge.", "Coordinates of k are in the reciprocal axes of the conventional cell.", "The remaining notes are on the crystal's structure and ground state.", "The gap in r²SCAN is typically 20 to 30% too narrow, by our tests."], "structure": {"cell": {"a": 5.706, "b": 13.435, "c": 5.992}, "sites": [["Na", "8j", 0.234, 0.1775, 0], ["Li", "4a", 0, 0, 0.25], ["Ga", "4b", 0.5, 0, 0.25], ["P", "8j", 0.2276, 0.3963, 0]], "relaxed_in": "r²SCAN", "starting_structure": "a calculated one, made by putting other elements into a structure from the Materials Project or the Crystallography Open Database and relaxing it with the learned potential PET-OMat"}, "values": {"electron_mass_mₑ": 0.69, "electron_masses_by_direction_mₑ": {"along b": 0.51, "along a": 0.54, "along c": 2.0}, "electron_density_of_states_mass_mₑ": 1.1, "effective_density_of_conduction_states_at_300_K_per_cm3": 2.9e+19, "conduction_bottom_at": "zone-boundary point k = (0, 1, 0)", "distance_to_the_next_conduction_band_eV": 1.11, "hole_mass_mₑ": 0.8, "hole_masses_by_direction_mₑ": {"along a": 0.55, "along c": 0.66, "along b": 2.4}, "hole_density_of_states_mass_mₑ": 0.94, "effective_density_of_valence_states_at_300_K_per_cm3": 2.3e+19, "valence_top_at": "Γ", "distance_to_the_next_valence_band_eV": 0.08}, "ground_state": {"method": "r²SCAN", "program": "dft", "energy_above_hull_meV_per_atom": 22, "magnetic_order": "none"}, "notes_on_the_results": {"notes": ["The remaining notes are on the crystal's structure and ground state.", "The crystal lies 22 meV per atom above another structure of this formula, one from OQMD in space group Cmce."]}, "run_times": {"this_property": ["r²SCAN single point with band energies, 2 runs (12 atoms, 48 k-points): 5 s (bands at 1 k-point) and 20 s (bands at 48 k-points) on 4 vCPUs (Intel Xeon).", "r²SCAN single point with band energies, 5 runs (12 atoms, 48 k-points): from 5 s to 9 s (both of those: bands at 320 k-points) on 16 vCPUs (AMD EPYC), summing to 37 s.", "BoltzTraP2, band interpolation and Boltzmann transport (12 atoms, 4 bands, 658 irreducible k-points): 21 s on 4 vCPUs (Intel Xeon).", "Together these used 13 vCPU-minutes."]}}